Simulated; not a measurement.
{"formula": "Zr3CBi", "space_group": "Cmmm", "property": "orbital make-up of the electronic states", "method": {"name": "r²SCAN, with Löwdin's projections of the states", "program": "our DFT code", "known_error": "In our tests on 61 crystals, our DFT code and VASP agreed within 0.05 eV on a centre and 1 point on a share nine times in ten, but another choice of orbitals often changes a share by 10 to 60% of itself, and typically moves a centre by 0.1 eV, or by 0.3 for an early metal's d and 0.7 for a metal's p."}, "notes": ["Our DFT code projects the states on free atoms' orbitals, made orthogonal by Löwdin's method, and our own script averages over energy, so counts and shares are approximate.", "A shell's centre is the mean energy of the middle 80% of its filled states, over all its element's atoms, and its marks are the means around their 10% and 90% points. Its count includes its share of the bonds, so a formally empty shell has one too.", "Energies are from the Fermi level, and states are counted down to −17 eV. A shell may have gaps between its marks, so its centre is a mean and needn't be a level. Weight in a distant band can pull a mark far out, and the centre too.", "Densities of states are of both spins, and are converged to about 5%, except beside narrow peaks and in dips. Those at the Fermi level are averaged over about 0.1 eV, so beside a steep edge they take in its tail.", "The rest of the states lies in shells that aren't named, such as most elements' outer s, or in no orbital, as between the atoms. Most metals' empty p shells aren't projected on, so their neighbours' counts and shares take in part of that weight.", "These states are calculated without spin–orbit coupling, which would split Bi 6p."], "caution": "The crystal's structure or ground state is in some doubt; see the notes after the results.", "structure": {"cell": {"a": 9.018, "b": 12.372, "c": 3.601}, "sites": [["Zr", "4i", 0, 0.2919, 0], ["Zr", "8q", 0.204, 0.1371, 0.5], ["C", "4e", 0.25, 0.25, 0], ["Bi", "2a", 0, 0, 0], ["Bi", "2c", 0.5, 0, 0.5]], "relaxed_in": "r²SCAN", "starting_structure": "a calculated one from the Alexandria database"}, "values": {"filled_shells": {"Zr 4d": {"electrons_per_atom": 3.0, "centre_eV": -2.25, "lower_mark_eV": null, "upper_mark_eV": -0.4}, "C 2p": {"electrons_per_atom": 3.3, "centre_eV": -3.39, "lower_mark_eV": -4.7, "upper_mark_eV": -2.3}, "Bi 6s": {"electrons_per_atom": 1.6, "centre_eV": -11.72, "lower_mark_eV": -12.4, "upper_mark_eV": -9.5}, "Bi 6p": {"electrons_per_atom": 3.7, "centre_eV": -3.42, "lower_mark_eV": -5.0, "upper_mark_eV": -1.5}}, "states_at_the_fermi_level_per_eV_per_atom": 0.63, "mean_states_per_eV_per_atom_in_ranges_from_the_fermi_level": {"−1.5 to 0 eV": 0.65, "−0.3 to 0 eV": 0.48, "0 to 0.3 eV": 0.68, "0 to 1.5 eV": 0.68}, "shares_at_the_fermi_level_percent": {"Zr 4d": 83, "Bi 6p": 7, "C 2p": 3, "the rest": 6}, "states_at_the_fermi_level_per_eV_per_atom_of_its_element": {"Zr 4d": 0.87, "C 2p": 0.082, "Bi 6s": 0.012, "Bi 6p": 0.23}}, "ground_state": {"method": "r²SCAN", "program": "our DFT code", "energy_above_hull_meV_per_atom": 85, "magnetic_order": "none"}, "notes_on_the_results": {"notes": ["Part of Zr 4d lies far down, among the s bands, which pull its lower mark down to −6.5 eV, so that isn't given as a value.", "Within 1.5 eV of the Fermi level the density of states, per eV and atom and averaged over about 0.1 eV, is highest (1.01) at −1.15 eV. It stays above half of that from −1.53 to −0.93 eV, which reaches beyond those 1.5 eV. Within 1.5 eV of the Fermi level it is lowest (0.34) at +0.50 eV.", "The remaining notes are on the crystal's structure and ground state.", "The crystal lies 85 meV per atom above another structure of this formula, one from OQMD in space group Cmcm."]}, "run_times": {"this_property": ["Our DFT code, r²SCAN single point with density of states (10 atoms, 250 k-points, 1,458-point k-mesh for the density of states): 14 s on 16 vCPUs (AMD EPYC)."]}}